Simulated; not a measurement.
{"material": "amorphous SiO₂/largely crystalline HfO₂ with an oxide layer of 75% Dy and 25% Y", "family": "dipole layers between amorphous silica and largely crystalline hafnia", "design": {"dopant": "Y", "codopant": "Dy", "share": 75}, "added_cations_1e14_per_cm2": {"Dy": 5.44, "Y": 1.81}, "method": "Learned potentials made this structure. NEP89 quenched the two films, and PET-MAD relaxed them, and then, with every mass set to 25 u, melted the middle of the stack at 5000 K, held it at 3200 K for 4.5 ps, cooled it to 1400 K in 9 ps and then to 100 K, and relaxed it. r²SCAN in our DFT code at 500 eV (PAW, Γ point, dipole correction) then relaxed it for up to 12 steps, towards 0.12 eV/Å. Atoms tagged 0 stayed where the potentials put them, and those tagged 2 moved as one body. The undoped stacks' and crystalline oxides' values were calculated beforehand in our DFT code, with the same PAW files. A threshold shift is the vacuum step of a blank, which is the same stack with a layer of HfO₂, less this stack's. The learned potential is poor for open 4f shells, so it melted Y in place of Dy, and only the DFT relaxation tells the two apart. There Dy is trivalent, with its 4f electrons held in the core, so their levels are left out of the gap.", "check_against_measurements": "This method missed its check: for six elements, differences between mean shifts were 0.32 V off, where 0.25 was allowed and predicting no change gives 0.44. That supports a large change's direction, and not its size. The other quantities are unchecked. Measured with Dy alone, in other stacks: about −0.25 V from a 1 nm cap, of which an unknown share reached the interface (Van Elshocht et al., Journal of Vacuum Science and Technology B 27, 209, 2009). Measured with Y alone, in other stacks: −0.14 V for 0.1 nm of its oxide, and −0.22 V for 0.7 nm (Zheng et al., IEEE Transactions on Electron Devices, 2022).", "limits": "There is no silicon channel, gate metal or fixed charge, and the layer was put at the interface by hand. The potentials have no explicit long-range electrostatics. PET-MAD's energies favour large dipoles more than r²SCAN's do, so it probably exaggerates differences between layers. The slab's free faces can set its gap. The melt's height is fixed by an assumed volume for each oxide, which the added thickness mostly repeats.", "note": "This is one small glass. Its step scatters from glass to glass by 0.6 to 1.2 V, depending on the layer, so only the mean of many is a prediction. A state's shares are as our DFT code divides it among the atoms, and another division would give other shares.", "caution": "Some of these results are doubtful; see the notes after them.", "zero_of_the_shifts": "The blank only adds HfO₂ to HfO₂, which should shift nothing, yet its vacuum step lies 0.26 ± 0.05 V from that of the stack with no layer, for an unknown cause. So the zero of these shifts is unsure by about that much, and those from the blank were mostly more negative than the measured ones.", "threshold_shift_of_all_cells_V": {"mean": -0.321, "standard_error": 0.068, "cells": 128, "mean_from_the_stack_with_no_layer": -0.056}, "r2SCAN": {"vacuum_step_hafnia_less_silica_eV": -1.856, "slab_gap_eV": 4.295, "highest_filled_state_shares": {"O": 0.96, "Si": 0.02, "Hf": 0.0, "Y": 0.0, "Dy": 0.01}, "lowest_empty_state_shares": {"O": 0.41, "Si": 0.0, "Hf": 0.58, "Y": 0.01, "Dy": 0.01}, "threshold_shift_V": 0.857, "largest_force_left_eV_per_angstrom": 0.503, "dopants": {"Dy": {"effective_coordination_number": 5.07, "oxygen_bond_angstrom": 2.247, "share_of_its_oxygens_on_Si": 0.46, "share_of_its_oxygens_on_Hf": 0.54}, "Y": {"effective_coordination_number": 5.22, "oxygen_bond_angstrom": 2.276, "share_of_its_oxygens_on_Si": 0.42, "share_of_its_oxygens_on_Hf": 0.67}}, "Si_O_Si_bridges": 42, "oxygens_on_one_Si": 12, "O_O_bonds": 0}, "structure_from_the_learned_potentials": {"cell_angstrom": [10.5, 10.5, 29.0], "elements": "O O Si Si Si Si O Si O O O Si O O O O O O O O Si Si Si Si O O O O O O O Si O O O O O O Si O Si O O O Si Si Si Si O O Si Si Si O O O Si O O O O O O Si Si Si O O O O O O Hf O O O Hf O Hf O O Hf Hf O Hf O O O O Hf O Hf Hf O O O O O O O O O O O O O O O O Hf O O Hf Hf O Hf O O O O Hf Hf Hf O Hf Hf Hf Hf O O O O O O Hf O O O O Hf Hf O O Hf Y O O O Dy O Dy O Y Dy O Dy O O O Dy O O O Dy", "tags": "01000011111001110101001001000010001001101101101111101111101100010011000011211122222122212221112211222121211111121222211212121221121122211211212111111111111111111111", "positions_angstrom": [[1.488, 1.186, 6.827], [3.699, 1.337, 9.973], [5.208, 3.607, 6.172], [2.001, 6.512, 8.392], [0.108, 1.765, 7.522], [2.524, 10.424, 6.602], [7.718, 0.393, 10.514], [6.011, 1.693, 13.633], [3.316, 3.386, 11.465], [2.391, 1.015, 12.23], [5.322, 5.652, 15.327], [10.142, 4.735, 7.822], [2.964, 9.984, 8.12], [8.035, 5.164, 14.203], [4.422, 9.354, 9.953], [4.997, 1.562, 12.374], [0.076, 7.246, 5.028], [7.278, 7.149, 12.851], [6.92, 10.474, 6.04], [8.247, 5.275, 11.412], [5.449, 0.636, 6.374], [6.545, 5.991, 6.313], [3.968, 4.894, 11.502], [3.738, 6.014, 6.036], [5.057, 3.62, 7.788], [6.759, 3.861, 9.717], [7.717, 6.801, 5.557], [5.443, 2.107, 5.695], [2.614, 6.814, 5.204], [1.752, 9.341, 5.67], [2.57, 7.298, 9.691], [5.653, 4.68, 8.851], [9.348, 0.839, 7.013], [1.266, 7.563, 7.396], [7.15, 8.407, 10.569], [9.539, 5.99, 7.001], [3.376, 6.123, 7.621], [4.801, 7.488, 11.504], [8.227, 4.123, 10.312], [9.103, 8.836, 6.143], [6.308, 8.045, 11.901], [0.312, 1.541, 9.099], [10.342, 3.314, 7.042], [5.727, 0.517, 14.736], [4.936, 4.461, 14.269], [9.23, 7.217, 5.957], [3.614, 1.824, 11.542], [5.498, 9.408, 14.483], [4.598, 5.155, 9.999], [9.19, 4.467, 9.083], [8.42, 1.307, 11.616], [4.172, 0.146, 8.999], [3.515, 8.185, 10.709], [5.836, 3.077, 14.448], [9.303, 8.287, 16.102], [9.987, 6.444, 13.01], [8.452, 5.965, 12.869], [7.96, 9.428, 8.237], [8.711, 2.789, 11.083], [9.745, 9.229, 10.157], [6.523, 4.466, 5.746], [3.907, 4.44, 5.608], [3.986, 0.092, 5.854], [8.191, 9.439, 9.849], [1.427, 7.761, 5.78], [8.323, 10.082, 6.811], [5.106, 4.861, 12.69], [2.744, 5.814, 11.955], [5.176, 6.732, 5.846], [1.083, 5.178, 8.432], [6.45, 5.825, 7.964], [5.37, 0.556, 7.993], [7.633, 1.887, 19.693], [3.962, 5.742, 18.177], [7.526, 4.298, 22.15], [1.073, 5.919, 18.179], [5.858, 9.648, 18.768], [9.239, 6.065, 20.201], [7.526, 8.078, 23.529], [0.531, 6.832, 21.947], [4.026, 4.303, 22.159], [5.777, 5.414, 22.433], [4.024, 8.081, 23.534], [1.107, 3.414, 17.347], [5.776, 0.17, 22.441], [0.526, 4.302, 22.159], [9.276, 1.533, 23.921], [4.039, 3.194, 18.132], [2.275, 1.537, 23.929], [4.026, 2.833, 23.553], [5.776, 1.535, 23.919], [0.603, 6.91, 19.853], [7.404, 6.919, 19.716], [2.19, 2.867, 19.92], [2.276, 9.23, 23.966], [2.276, 3.982, 23.972], [5.796, 2.886, 19.98], [9.226, 2.069, 16.28], [9.272, 3.978, 23.971], [0.529, 9.556, 22.149], [4.018, 1.584, 21.966], [2.33, 8.162, 19.889], [2.274, 6.787, 23.912], [10.459, 8.242, 18.561], [7.524, 1.58, 21.964], [9.594, 2.859, 19.319], [5.734, 8.148, 20.183], [5.735, 5.578, 20.243], [7.302, 0.588, 18.233], [5.732, 4.374, 18.547], [7.646, 8.572, 18.621], [4.014, 6.832, 21.948], [0.545, 1.526, 19.857], [0.528, 8.08, 23.534], [5.778, 9.226, 23.961], [2.276, 0.176, 22.446], [7.526, 9.552, 22.143], [2.324, 0.369, 20.319], [7.478, 3.426, 18.15], [4.024, 9.557, 22.149], [2.376, 9.61, 18.464], [0.526, 2.833, 23.554], [4.019, 1.766, 19.8], [9.277, 6.783, 23.901], [2.385, 4.382, 18.606], [9.276, 5.413, 22.433], [2.276, 5.42, 22.438], [4.05, 7.045, 19.805], [5.73, 0.393, 20.323], [5.779, 3.979, 23.972], [4.031, 0.371, 18.316], [6.848, 6.04, 17.965], [5.774, 6.786, 23.9], [0.528, 1.585, 21.966], [7.526, 2.831, 23.549], [2.34, 5.609, 20.325], [9.259, 0.493, 20.269], [9.275, 9.223, 23.959], [0.625, 3.49, 14.309], [9.456, 3.637, 17.388], [9.278, 0.17, 22.442], [3.889, 9.063, 14.59], [7.524, 6.826, 21.945], [0.353, 7.133, 16.635], [2.113, 2.611, 15.562], [1.958, 8.572, 16.815], [0.752, 0.384, 18.21], [2.383, 8.937, 11.62], [9.208, 9.864, 17.701], [6.084, 8.427, 15.634], [3.842, 7.307, 16.159], [7.565, 1.525, 13.057], [7.534, 6.58, 15.779], [9.797, 1.872, 14.225], [1.127, 0.784, 14.838], [0.822, 0.078, 10.523], [9.439, 5.526, 16.65], [6.0, 9.276, 12.94], [9.854, 0.765, 12.18], [1.316, 5.407, 13.486], [3.382, 4.045, 14.575], [4.285, 8.373, 18.128], [1.783, 6.566, 15.283], [2.132, 9.816, 13.631]]}, "structure_after_r2SCAN": {"cell_angstrom": [10.5, 10.5, 29.0], "elements": "O O Si Si Si Si O Si O O O Si O O O O O O O O Si Si Si Si O O O O O O O Si O O O O O O Si O Si O O O Si Si Si Si O O Si Si Si O O O Si O O O O O O Si Si Si O O O O O O Hf O O O Hf O Hf O O Hf Hf O Hf O O O O Hf O Hf Hf O O O O O O O O O O O O O O O O Hf O O Hf Hf O Hf O O O O Hf Hf Hf O Hf Hf Hf Hf O O O O O O Hf O O O O Hf Hf O O Hf Y O O O Dy O Dy O Y Dy O Dy O O O Dy O O O Dy", "tags": "01000011111001110101001001000010001001101101101111101111101100010011000011211122222122212221112211222121211111121222211212121221121122211211212111111111111111111111", "positions_angstrom": [[1.488, 1.186, 6.827], [3.751, 1.414, 9.887], [5.208, 3.607, 6.172], [2.001, 6.512, 8.392], [0.108, 1.765, 7.522], [2.524, 10.424, 6.602], [7.63, 0.276, 10.503], [6.002, 1.896, 13.488], [3.296, 3.45, 11.413], [2.273, 1.075, 12.003], [5.369, 5.704, 15.344], [10.142, 4.735, 7.822], [2.964, 9.984, 8.12], [8.175, 5.103, 14.23], [4.403, 9.395, 9.998], [4.898, 1.611, 12.338], [0.076, 7.246, 5.028], [7.178, 7.036, 12.844], [6.92, 10.474, 6.04], [8.125, 5.051, 11.468], [5.449, 0.636, 6.374], [6.545, 5.991, 6.313], [3.928, 4.953, 11.447], [3.738, 6.014, 6.036], [5.057, 3.62, 7.788], [6.741, 3.788, 9.668], [7.717, 6.801, 5.557], [5.443, 2.107, 5.695], [2.614, 6.814, 5.204], [1.752, 9.341, 5.67], [2.581, 7.349, 9.651], [5.653, 4.68, 8.851], [9.348, 0.839, 7.013], [1.266, 7.563, 7.396], [7.209, 8.207, 10.47], [9.539, 5.99, 7.001], [3.376, 6.123, 7.621], [4.77, 7.558, 11.547], [8.211, 4.035, 10.24], [9.103, 8.836, 6.143], [6.326, 8.016, 11.798], [0.312, 1.548, 9.092], [10.342, 3.314, 7.042], [5.971, 0.678, 14.579], [4.825, 4.622, 14.232], [9.23, 7.217, 5.957], [3.544, 1.872, 11.44], [5.547, 9.696, 14.065], [4.64, 5.213, 9.993], [9.175, 4.539, 9.086], [8.399, 1.252, 11.499], [4.172, 0.146, 8.999], [3.464, 8.226, 10.727], [5.664, 3.204, 14.358], [9.242, 9.138, 15.397], [9.875, 6.527, 12.791], [8.416, 5.87, 12.809], [7.96, 9.428, 8.237], [8.812, 2.675, 10.867], [9.739, 9.201, 10.14], [6.523, 4.466, 5.746], [3.907, 4.44, 5.608], [3.986, 0.092, 5.854], [8.19, 9.354, 9.825], [1.427, 7.761, 5.78], [8.323, 10.082, 6.811], [5.029, 5.007, 12.665], [2.695, 5.886, 11.817], [5.176, 6.732, 5.846], [1.083, 5.178, 8.432], [6.45, 5.825, 7.964], [5.37, 0.556, 7.993], [7.553, 2.789, 18.866], [3.908, 6.575, 17.51], [7.476, 5.215, 21.374], [1.196, 6.881, 17.416], [5.797, 10.506, 18.009], [9.223, 7.01, 19.436], [7.477, 8.996, 22.753], [0.482, 7.749, 21.171], [3.977, 5.22, 21.383], [5.727, 6.331, 21.657], [3.975, 8.999, 22.758], [0.876, 4.114, 17.098], [5.727, 1.087, 21.665], [0.477, 5.22, 21.383], [9.226, 2.45, 23.146], [3.819, 3.991, 17.353], [2.226, 2.455, 23.153], [3.976, 3.751, 22.777], [5.727, 2.452, 23.143], [0.592, 7.826, 19.1], [7.357, 7.811, 19.009], [2.189, 3.794, 19.362], [2.227, 10.147, 23.19], [2.227, 4.899, 23.196], [5.722, 3.783, 19.067], [9.165, 2.397, 15.768], [9.223, 4.895, 23.195], [0.48, 10.474, 21.373], [3.969, 2.502, 21.19], [2.302, 9.048, 19.224], [2.225, 7.704, 23.136], [10.55, 9.225, 17.803], [7.475, 2.497, 21.188], [9.35, 3.762, 18.484], [5.692, 9.061, 19.45], [5.682, 6.473, 19.471], [7.196, 1.436, 17.487], [5.666, 5.219, 17.574], [7.605, 9.444, 17.882], [3.965, 7.75, 21.172], [0.479, 2.578, 18.997], [0.479, 8.997, 22.758], [5.729, 10.143, 23.185], [2.227, 1.093, 21.671], [7.477, 10.47, 21.367], [2.244, 1.27, 19.533], [7.371, 4.232, 17.131], [3.975, 10.474, 21.373], [2.295, 10.455, 17.77], [0.477, 3.75, 22.778], [3.952, 2.627, 19.032], [9.228, 7.7, 23.125], [2.311, 5.246, 17.988], [9.227, 6.331, 21.657], [2.226, 6.337, 21.662], [4.04, 7.916, 19.099], [5.617, 1.277, 19.544], [5.73, 4.897, 23.196], [3.905, 1.25, 17.497], [6.883, 6.859, 17.312], [5.725, 7.703, 23.124], [0.478, 2.502, 21.19], [7.477, 3.748, 22.774], [2.276, 6.517, 19.604], [9.259, 1.409, 19.435], [9.226, 10.14, 23.183], [0.418, 4.02, 14.49], [9.327, 4.334, 16.37], [9.228, 1.087, 21.666], [3.942, 9.556, 14.004], [7.475, 7.743, 21.169], [0.281, 8.037, 15.964], [2.019, 2.884, 15.604], [1.958, 9.468, 16.01], [0.833, 1.384, 17.385], [2.304, 8.953, 11.6], [9.147, 10.837, 16.973], [5.912, 8.597, 15.182], [3.765, 7.918, 15.666], [7.517, 1.778, 12.826], [7.6, 7.158, 15.26], [9.86, 2.302, 13.777], [1.114, 1.312, 14.479], [0.846, 0.037, 10.454], [9.544, 6.394, 16.078], [6.274, 9.42, 12.652], [9.817, 0.723, 12.099], [1.273, 5.732, 13.353], [3.231, 4.406, 14.518], [4.179, 9.225, 17.432], [1.701, 7.52, 14.526], [1.894, 9.976, 13.6]]}, "notes_on_the_results": {"known_limit": "Where our DFT code holds a lanthanide's 4f shell in the core, it uses pslibrary's PAW files with an added f projector. That projector was set by agreement with VASP, so a repeat in VASP isn't wholly independent. "}, "run_times": ["melt and quench of 2 cells with the learned potential PET-MAD, 64 runs (164 atoms): 2,912 to 4,964 s each on 4 vCPUs (AMD EPYC, Intel Xeon).", "r²SCAN relaxation in our DFT code, 128 runs (164 atoms): 131 to 1,145 s each on 16 vCPUs (AMD EPYC, Intel Xeon).", "HSE06 single point in our DFT code, 4 runs (164 atoms): 548 to 1,209 s each on 16 vCPUs (AMD EPYC, Intel Xeon)."]}